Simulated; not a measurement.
{"formula": "LuNi4Cd", "space_group": "F-43m", "property": "surface energy and work function", "of": {"face": "(1 0 0)", "terminations": ["2 Ni, with Lu at 0.86 Å beneath it as cut", "Cd, with 2 Ni at 0.87 Å beneath it as cut"]}, "method": {"name": "r²SCAN on a slab", "program": "dft", "known_error": "In our r²SCAN tests, work functions were 0.2 eV too low on average and up to 0.7 (37 faces of 16 crystals), and five elements' mean surface energies within 21% of measurement; compounds' are untested."}, "notes": ["The slab has no spin, so any moment that Ni would take up at the face is left out.", "The surface stress is rough: in our test on one face of a metal, it went from 0.8 to 1.9 N/m with the mesh and the thickness.", "The cut breaks 25.2 Ni–Cd (2.86 Å), 16.8 Lu–Ni (2.86 Å), 16.8 Ni–Ni (2.46 Å) and 8.4 Lu–Cd (2.99 Å) bonds per nm², for the two new faces together.", "The slab's two sides differ, so its energy and stress are their means, and any pair of numbers is in the order of the terminations.", "The slab is bare and stoichiometric. A learned potential (PET-OMat) chose its cut and starting positions, from which r²SCAN relaxed it, with its middle held. A reconstruction may have been missed, and no other thickness was tried."], "caution": "The crystal's structure or ground state is in some doubt; see the notes after the results.", "values": {"mean_surface_energy_J_per_m2": 2.06, "work_function_eV": [4.41, 4.29], "mean_tensile_surface_stress_averaged_over_directions_N_per_m": 1.6, "outer_atoms_move_out_from_slab_middle_A": [{"Ni": -0.14}, {"Cd": -0.01}]}, "structure": {"cell": {"a": 6.901}, "sites": [["Lu", "4a", 0, 0, 0], ["Ni", "16e", 0.6242, 0.6242, 0.6242], ["Cd", "4c", 0.25, 0.25, 0.25]], "relaxed_in": "r²SCAN", "starting_structure": "a calculated one from the Materials Project", "slab": {"atoms": 18, "thickness_A": 10.4, "surface_cell": {"a": 4.88, "b": 4.88, "gamma": 90.0}}}, "ground_state": {"method": "r²SCAN", "program": "dft", "energy_above_hull_meV_per_atom": 0, "magnetic_order": "none", "kind_of_order_is_decided_in_this_method": false}, "notes_on_the_results": {"notes": ["Another cut of this face gives 2.0 J/m².", "Another cut of this face gives 2.02 J/m².", "The remaining notes are on the crystal's structure and ground state.", "A rougher run with a net moment of 1 μB held in the primitive cell lay 6.2 meV per atom lower, so a state with moments probably lies lower."]}, "run_times": {"this_property": ["The learned potential PET-OMat, first guess at the structure, which DFT may not use (6 atoms): 13 s on 4 vCPUs (AMD EPYC).", "The learned potential PET-OMat, screening and relaxations of candidate slabs, 3 runs (at most 96 atoms): from 29 s (1 face) to 3.2 min (7 faces) on 16 vCPUs, summing to 4.2 min.", "r²SCAN relaxation in a fixed cell, 8 runs (cell with vacuum, 4 steps): from 17 s (18 atoms, 64 k-points) to 2.6 min (60 atoms, 24 k-points) on 16 vCPUs, summing to 11 min.", "r²SCAN single point, 11 runs: from 21 s (18 atoms, 144 k-points, cell with vacuum) to 4.3 min (60 atoms, 48 k-points, cell with vacuum) on 16 vCPUs, summing to 19 min.", "r²SCAN single point, 3 runs (6 atoms): from 70 s (2,448 k-points) to 2.1 min (2,592 k-points) on 4 vCPUs (AMD EPYC), summing to 4.7 min.", "Together these used 9.5 vCPU-hours.", "These runs were for 8 cuts of its faces together."]}}